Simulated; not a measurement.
{"material": "amorphous Si₆₀C₂₂N₁₈ at 2.381 g/cm³", "family": "covalent amorphous films", "design": {"base": "Si", "second": "C", "second_percent": 22, "third": "N", "third_percent": 18, "fourth": null, "fourth_percent": 0, "packing": 91}, "nominal_atomic_percent": {"C": 22.0, "N": 18.0, "Si": 60.0}, "method": "One cell of this glass, which learned potentials quenched from the melt and DFT then relaxed. One cell's values scatter about the glass's. Springs hindered gas molecules from forming while it was hot, and where there is Si they also hinder any O from bonding to C or H. The density is an input. So fast a quench leaves far more dangling bonds than a real film has, and the composition may really crystallise or unmix. VASP then calculated the cells in r²SCAN+rVV10 at one k-point, without spin. A cell counts as relaxed if no force is over 0.15 eV/Å. A learned potential proposes how the ions follow a strain or a field, and directions in which it slides are pinned. That can leave one cell's modulus a fifth too high. The moduli are Voigt's averages, an upper bound. Neighbours are counted within 0.4 Å of the sum of their covalent radii but not across four-membered rings, and their means are over the atoms other than hydrogen. The mean bond length averages each kind of bond's median, and leaves out bonds to hydrogen. The formation energy is from the elements' crystals and molecules, whose runs had their own cutoff and k-meshes, with no correction. The electrons' responses are plain r²SCAN's. The spectrum is of independent electrons on a finer mesh, with the empty bands raised by HSE06's shift. The index is at 633 nm, from ε∞ in a finite field, with that spectrum's dispersion. A defect's absorption can pull a cell's index below √ε∞.", "check_against_measurements": {"summary": "Against measurements on deposited films, at their measured densities, this method's mean error, and its root-mean-square error in a change, were: Young's modulus 15% high and 31% (9 cases, and 4 with no value); index 31% high and 76% (10 cases, and 7 with no value); dielectric constant κ 4% low and 23% (13 cases, and 1 with no value). Over amorphous materials of all sorts, they were 1% high and 2% for 50 bond lengths, and 1% high and 13% for 53 coordination numbers. The index did no better than predicting no change. No formation energy or thermal conductivity was compared.", "properties": {"Young's modulus": {"bar": "missed, with an error in a change of 31%, against a bar of 22% and 143% for predicting no change", "least_change_taken_as_resolved": "37%"}, "dielectric constant κ": {"bar": "missed, with an error in a change of 23%, against a bar of 15% and 40% for predicting no change", "least_change_taken_as_resolved": "27%"}, "mean bond length": {"bar": "missed, with an error in a change of 2.7% among films, against a bar of 2% and 22% for predicting no change", "least_change_taken_as_resolved": "4%"}, "mean coordination number": {"bar": "missed, with an error in a change of 13% (15% among films), against a bar of 10% and 69% for predicting no change", "least_change_taken_as_resolved": "17%"}}, "failed": {"refractive index": "an error in a change of 76%, against a bar of 3.5% and 18% for predicting no change"}}, "atoms_in_the_cell": {"C": 22, "N": 18, "Si": 60}, "density_g_per_cm3": 2.381, "youngs_modulus_gpa": 135.043, "mean_coordination": 3.6, "mean_bond_length_angstrom": 1.992, "formation_energy_ev_per_atom": -0.047, "pressure_gpa": -7.071, "bulk_modulus_gpa": 69.094, "shear_modulus_gpa": 57.502, "hse06_gap_between_levels_at_gamma_ev": 0.816, "failures": ["It gave no response to a field. Its ε∞ was very uneven or far too large, as a level in the gap can make it, and is left out."], "structure_from_the_learned_potential": {"cubic_cell_side_angstrom": 11.536, "positions_angstrom": {"C": [[9.003, 8.412, 0.702], [0.366, 7.895, 4.546], [2.241, 3.712, 7.403], [11.121, 4.715, 8.73], [0.941, 2.33, 1.384], [2.752, 6.553, 6.316], [4.694, 4.866, 10.872], [9.728, 3.746, 11.433], [4.867, 5.403, 7.895], [2.148, 5.663, 0.731], [8.213, 1.458, 5.816], [10.988, 2.646, 6.565], [7.179, 4.609, 9.89], [4.299, 3.881, 5.106], [5.757, 9.474, 1.356], [8.924, 2.202, 8.878], [1.774, 2.9, 4.408], [1.973, 6.03, 9.606], [8.317, 4.199, 7.22], [3.705, 7.998, 11.101], [4.809, 6.607, 2.096], [0.453, 7.719, 7.874]], "N": [[10.71, 1.506, 3.924], [6.581, 7.234, 11.23], [9.693, 1.426, 1.361], [7.166, 7.007, 7.633], [2.376, 8.224, 2.301], [10.887, 6.292, 11.46], [10.725, 4.048, 2.9], [7.774, 11.014, 0.999], [1.737, 3.172, 10.317], [0.269, 5.106, 5.423], [2.351, 5.769, 3.657], [0.891, 8.468, 11.498], [2.181, 0.807, 8.571], [9.791, 7.259, 6.675], [2.963, 10.663, 1.066], [9.247, 6.317, 9.299], [7.289, 2.018, 11.365], [11.238, 1.379, 10.387]], "Si": [[1.418, 6.356, 5.008], [8.135, 7.111, 6.145], [5.679, 1.429, 10.979], [5.688, 4.831, 2.023], [4.527, 10.821, 1.859], [0.981, 6.718, 11.191], [10.006, 3.434, 7.867], [7.857, 8.447, 10.737], [7.534, 0.57, 4.424], [5.393, 4.299, 9.218], [3.33, 6.082, 10.855], [9.801, 0.509, 2.842], [4.17, 7.777, 5.711], [7.876, 5.586, 8.481], [3.811, 8.594, 9.144], [7.879, 8.124, 3.973], [1.45, 9.118, 3.538], [5.233, 7.844, 0.67], [9.903, 9.938, 9.563], [5.361, 2.046, 8.561], [2.376, 10.586, 8.026], [3.609, 4.882, 6.715], [9.979, 1.798, 5.45], [6.429, 5.5, 11.333], [10.87, 2.242, 0.334], [0.917, 3.554, 6.017], [1.434, 1.401, 10.092], [5.964, 4.643, 4.415], [9.696, 0.736, 9.807], [5.403, 7.122, 7.64], [1.622, 0.384, 0.785], [3.177, 9.992, 5.401], [10.566, 6.528, 8.105], [4.71, 0.089, 4.246], [2.184, 7.16, 8.116], [6.457, 10.498, 11.432], [2.442, 8.947, 0.682], [11.521, 10.563, 2.059], [7.733, 9.455, 1.854], [1.417, 4.343, 9.021], [10.372, 5.055, 4.374], [10.278, 7.255, 3.57], [10.221, 5.204, 10.298], [3.001, 4.172, 3.785], [11.159, 8.283, 6.244], [10.799, 9.321, 0.178], [9.652, 4.537, 1.608], [8.492, 0.835, 0.284], [3.111, 1.987, 7.574], [9.879, 6.896, 1.277], [4.403, 3.387, 0.55], [2.072, 3.652, 0.502], [0.343, 2.64, 3.162], [2.893, 6.544, 2.232], [7.655, 2.365, 7.444], [8.199, 3.139, 10.384], [0.142, 9.596, 8.07], [3.481, 2.047, 5.141], [5.603, 6.962, 3.836], [8.169, 4.839, 5.457]]}}, "structure_relaxed_by_dft": {"cubic_cell_side_angstrom": 11.536, "positions_angstrom": {"C": [[9.019, 8.384, 0.714], [0.339, 7.91, 4.549], [2.248, 3.717, 7.413], [11.121, 4.721, 8.729], [0.938, 2.33, 1.38], [2.738, 6.563, 6.326], [4.679, 4.871, 10.876], [9.719, 3.72, 11.419], [4.862, 5.419, 7.914], [2.141, 5.649, 0.738], [8.23, 1.482, 5.809], [11.012, 2.615, 6.617], [7.169, 4.595, 9.899], [4.334, 3.88, 5.093], [5.791, 9.503, 1.245], [8.913, 2.195, 8.887], [1.781, 2.879, 4.419], [1.945, 6.038, 9.614], [8.314, 4.206, 7.237], [3.699, 7.993, 11.083], [4.805, 6.603, 2.085], [0.44, 7.724, 7.873]], "N": [[10.728, 1.528, 3.934], [6.609, 7.203, 11.229], [9.689, 1.411, 1.368], [7.157, 7.004, 7.66], [2.367, 8.224, 2.292], [10.888, 6.224, 11.524], [10.756, 4.063, 2.902], [7.794, 10.988, 0.934], [1.745, 3.159, 10.301], [0.267, 5.093, 5.434], [2.34, 5.773, 3.656], [0.872, 8.454, 11.501], [2.177, 0.809, 8.554], [9.781, 7.253, 6.693], [2.948, 10.664, 0.961], [9.238, 6.33, 9.334], [7.254, 2.0, 11.409], [11.232, 1.353, 10.381]], "Si": [[1.39, 6.382, 5.035], [8.126, 7.147, 6.181], [5.609, 1.39, 11.13], [5.683, 4.815, 2.0], [4.628, 11.021, 1.557], [0.978, 6.702, 11.209], [9.996, 3.428, 7.888], [7.908, 8.37, 10.718], [7.543, 0.585, 4.422], [5.371, 4.296, 9.224], [3.32, 6.086, 10.853], [9.826, 0.513, 2.851], [4.174, 7.787, 5.724], [7.866, 5.576, 8.502], [3.818, 8.616, 9.145], [7.883, 8.108, 3.965], [1.458, 9.126, 3.54], [5.24, 7.86, 0.644], [9.882, 9.911, 9.571], [5.339, 2.044, 8.619], [2.374, 10.587, 8.028], [3.597, 4.91, 6.754], [10.0, 1.833, 5.458], [6.421, 5.478, 11.338], [10.858, 2.212, 0.33], [0.912, 3.55, 6.054], [1.43, 1.401, 10.077], [5.988, 4.671, 4.401], [9.686, 0.722, 9.792], [5.395, 7.158, 7.699], [1.622, 0.376, 0.747], [3.178, 10.001, 5.403], [10.57, 6.532, 8.111], [4.663, 0.05, 4.104], [2.172, 7.179, 8.124], [6.556, 10.415, 11.237], [2.445, 8.946, 0.666], [0.01, 10.574, 2.07], [7.685, 9.48, 1.808], [1.417, 4.347, 9.02], [10.358, 5.035, 4.399], [10.286, 7.222, 3.607], [10.216, 5.182, 10.297], [2.931, 4.228, 4.001], [11.132, 8.318, 6.271], [10.805, 9.325, 0.196], [9.807, 4.576, 1.548], [8.487, 0.826, 0.276], [3.133, 2.002, 7.581], [9.88, 6.898, 1.323], [4.407, 3.39, 0.546], [2.076, 3.644, 0.482], [0.35, 2.639, 3.156], [2.894, 6.548, 2.215], [7.638, 2.37, 7.459], [8.153, 3.108, 10.399], [0.15, 9.6, 8.093], [3.506, 2.017, 5.148], [5.585, 6.968, 3.837], [8.163, 4.867, 5.486]]}}, "run_times": ["melt and quenches on learned NEPs in LAMMPS, and an anneal on PET-MAD-S 1.6, 6 runs (100 atoms): 5,688 to 6,465 s each on 4 vCPUs (AMD EPYC).", "r²SCAN+rVV10 relaxation in VASP, 6 runs (100 atoms): 619 to 905 s each on 16 vCPUs (AMD EPYC, Intel Xeon).", "r²SCAN response to a field in VASP, 4 runs (100 atoms): 796 to 2,638 s each on 16 vCPUs (AMD EPYC, Intel Xeon).", "r²SCAN+rVV10 force constants in VASP, 3 runs (100 atoms): 655 to 815 s each on 16 vCPUs (AMD EPYC).", "r²SCAN+rVV10 elastic constants in VASP, 6 runs (100 atoms): 596 to 1,571 s each on 16 vCPUs (AMD EPYC, Intel Xeon).", "HSE06 levels in VASP, 4 runs (100 atoms): 110 to 154 s each on 16 vCPUs (AMD EPYC).", "r²SCAN optical spectrum in VASP, 4 runs (100 atoms): 409 to 706 s each on 16 vCPUs (AMD EPYC).", "r²SCAN response to a field in VASP (again, by damped steps, as the Born charges had missed their sum rule), with no result: 9,314 s on 16 vCPUs (AMD EPYC).", "r²SCAN response to a field in VASP (again, by damped steps, as the Born charges had missed their sum rule), 2 runs (100 atoms): 2,501 to 6,761 s each on 16 vCPUs (AMD EPYC)."]}